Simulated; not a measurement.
{"material": "amorphous Ge₂₇Se₂₆Te₂₆S₂₁", "nominal_atomic_percent": {"Ge": 27.0, "S": 21.0, "Se": 26.0, "Te": 26.0}, "how_its_cells_were_made": "A learned potential (a NEP) cooled 6 melts of about 100 atoms (starting temperature 1200 K) at 0.7 K/ps, under 0.3 GPa, and another, PET-MAD, annealed them. VASP, in r²SCAN+rVV10 without spin, then relaxed each glass's atoms and volume at 0 K. The melts were cooled under a load, which was chosen to bring six trial glasses near their measured densities. So fast a quench leaves more disorder than a real glass has, and the composition may really crystallise or unmix.", "cell": "Number 1 of 6. One cell's values scatter about the glass's.", "atoms_in_the_cell": {"Ge": 27, "S": 21, "Se": 26, "Te": 26}, "structure": {"method": "A learned potential's quench, last relaxed in r²SCAN+rVV10 by our DFT code.", "cubic_cell_side_angstrom": 14.628, "positions_angstrom": {"Ge": [[13.04, 9.02, 3.01], [4.16, 2.55, 2.43], [12.71, 0.89, 14.51], [7.61, 12.01, 11.96], [10.51, 9.43, 0.59], [14.25, 1.33, 8.57], [13.23, 0.52, 2.83], [2.1, 14.55, 3.52], [0.02, 12.88, 8.73], [13.2, 5.97, 5.31], [6.82, 1.76, 10.28], [3.13, 8.56, 11.79], [9.77, 10.15, 7.05], [10.15, 11.02, 3.66], [7.18, 4.32, 2.76], [9.22, 2.1, 2.22], [2.33, 3.74, 13.82], [12.17, 1.01, 11.43], [0.97, 9.6, 9.48], [3.77, 5.71, 13.4], [8.52, 13.56, 6.16], [12.23, 10.43, 9.38], [11.97, 3.83, 3.56], [5.35, 14.14, 4.42], [4.05, 11.71, 2.42], [4.3, 3.2, 11.06], [9.41, 0.49, 9.24]], "S": [[10.94, 3.76, 1.66], [12.89, 2.5, 9.91], [11.82, 14.13, 1.4], [9.03, 10.6, 1.79], [9.54, 9.35, 5.0], [9.91, 0.41, 7.08], [2.25, 7.38, 13.44], [6.62, 0.13, 6.12], [5.91, 12.15, 3.63], [4.93, 4.47, 3.21], [13.61, 8.62, 9.37], [3.32, 14.0, 5.32], [8.33, 3.12, 4.19], [14.24, 1.79, 1.27], [11.0, 14.05, 10.36], [13.46, 12.0, 10.42], [11.8, 11.06, 7.27], [3.59, 2.2, 0.25], [5.69, 0.91, 2.67], [13.96, 4.91, 3.49], [12.35, 11.15, 3.35]], "Se": [[13.31, 14.17, 7.3], [10.39, 9.92, 10.65], [5.95, 2.13, 12.41], [11.1, 2.12, 13.25], [2.1, 2.29, 3.58], [12.1, 10.86, 14.13], [3.96, 5.66, 7.05], [4.7, 5.54, 11.2], [5.01, 2.5, 8.92], [8.05, 6.53, 2.67], [7.57, 3.29, 0.71], [2.45, 7.76, 9.63], [1.29, 0.01, 9.69], [9.51, 13.29, 4.04], [8.97, 2.71, 9.9], [8.0, 11.68, 7.48], [10.98, 5.15, 5.28], [1.32, 11.17, 7.72], [2.12, 2.63, 11.71], [12.18, 1.69, 4.58], [13.86, 14.55, 12.68], [0.01, 13.56, 3.9], [13.48, 8.34, 5.26], [2.92, 13.58, 1.5], [11.43, 7.68, 1.93], [7.31, 14.1, 9.79]], "Te": [[2.35, 10.41, 3.95], [3.67, 12.42, 10.87], [5.71, 9.01, 11.78], [4.92, 10.41, 0.36], [9.3, 8.21, 8.69], [14.49, 4.58, 14.26], [0.93, 3.01, 7.09], [8.95, 8.26, 13.5], [9.53, 12.9, 13.49], [7.88, 6.61, 6.48], [10.09, 5.78, 13.35], [0.55, 9.11, 1.51], [5.8, 6.6, 0.08], [6.31, 7.73, 4.11], [13.7, 8.91, 13.74], [5.75, 7.07, 8.17], [2.25, 7.43, 6.23], [5.68, 13.11, 13.62], [11.65, 5.54, 11.12], [7.76, 14.15, 0.55], [4.26, 7.95, 1.93], [1.59, 10.75, 11.88], [14.48, 5.46, 7.59], [5.1, 10.53, 9.53], [4.17, 9.49, 5.88], [14.27, 6.0, 11.88]]}}, "density": {"method": "The volume that VASP's r²SCAN+rVV10 gave after the learned potential's quench.", "known_error": "It was about 4% under the measured density in 32 chalcogenide glasses and films.", "g_per_cm3": 4.25}, "thermal_conductivity": {"method": "Calculated by the harmonic theory of Allen and Feldman, in r²SCAN+rVV10 without spin, by our plane-wave PAW DFT code. That relaxed the cell's atoms again at its volume, to 0.003 eV/Å, and found its force constants by perturbation theory, at 300 eV and Γ. They were interpolated to 4×4×4 wavevectors, with the long-ranged forces of the Born charges. A mode's diffusivity sums its couplings to the others by the heat flux, and we gave that sum's delta function a Gaussian's standard deviation of 0.42 meV, which is four spacings of the lower half of the modes. The modes have Bose–Einstein statistics, and the structure is frozen at every temperature. Anharmonicity, the long free paths of sound waves, any electrons' heat and a film's interfaces are left out.", "known_error": "It usually reads low, and it failed its check on changes. For about 35 chalcogenide glasses and films at room temperature, it gave a median of about 0.75 of the measured value, and 0.6 to 1.15 for eight in ten. Most bulk selenides read about 0.7, as did Ge₂Sb₂Te₅, the best-measured film, while one laboratory's films and two Te-rich glasses mostly read high. It followed the changes among bulk Ge–Ga–Se glasses, but among like tellurides it did worse than assuming none. Other temperatures are unchecked, and many such glasses soften or crystallise below 600 K.", "at_300_k_w_per_m_k": 0.131, "along_x_y_and_z_at_300_k_w_per_m_k": [0.141, 0.129, 0.124], "by_temperature_w_per_m_k": {"100 K": 0.118, "150 K": 0.125, "200 K": 0.128, "250 K": 0.13, "300 K": 0.131, "400 K": 0.132, "500 K": 0.133, "600 K": 0.133}}, "dielectric_response": {"method": "Perturbation theory in r²SCAN+rVV10 by our DFT code, on one shifted k-point, with the ions' part from the harmonic modes at Γ. One soft mode can dominate that part in a cell.", "known_error": "These weren't checked against measurements, and defect levels in a quenched cell's gap can inflate them. In 99 chalcogenide cells the electronic constant was a median 6% above that of a method in VASP, and the static one 9%.", "electronic_dielectric_constant": 8.0, "static_dielectric_constant": 13.3, "mean_born_charges_e": {"Ge": 2.45, "S": -1.65, "Se": -1.23, "Te": 0.02}}, "run_times": ["r²SCAN+rVV10 relaxation, perturbation theory with a field and Allen–Feldman sums in our DFT code (100 atoms): 924 s on 16 vCPUs (AMD EPYC)."]}